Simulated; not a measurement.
{"formula": "Ca4IrCu", "space_group": "C2/c", "property": "relaxed structure and formation energy", "method": {"name": "r²SCAN", "program": "our DFT code", "known_error": "On alloys and other crystals with few anions or none in our tests, it missed measured formation enthalpies by 0.05 eV per atom and volumes by 1.5% on average. Its competing phases and elements may have used any of our builds. Put on one zero, their energies agreed within 0.13 meV per atom in nine of ten, but about one magnetic run in fifty ended in another state."}, "notes": ["A learned potential took the relaxation's first steps, and DFT finished it. No distortion of lower symmetry was looked for, except any that an order of spins or orbitals brings, so the crystal may be unstable against one.", "The values with spin–orbit coupling rest on a further run, with no atom moved. All the others leave it out. In our tests on six compounds, our DFT code and VASP differed by 0.01 eV per atom on average in the coupling's effect on the formation energy.", "The hull is built from a list of measured and predicted phases of these elements, in the same method. Most of those were relaxed by a learned potential and then loosely by DFT, which in a few left the potential's cell as it was.", "In our tests the cohesive energies of 22 transition metals missed by 0.4 eV per atom on average, and a compound carries its elements' errors in proportion.", "The states at the Fermi level are averaged over about 0.1 eV.", "A label such as Ca1 counts that element's sites, in the structure's order.", "The formation energy is relative to fcc Ca, fcc Ir and fcc Cu.", "Our list of phases has no other structure of this formula, so none was compared."], "structure": {"cell": {"a": 9.246, "b": 13.509, "c": 6.401, "beta": 123.16}, "sites": [["Ca", "8f", 0.1208, 0.1712, 0.0928], ["Ca", "8f", 0.2064, 0.439, 0.2729], ["Ir", "4e", 0, 0.001, 0.25], ["Cu", "4e", 0, 0.6381, 0.25]], "relaxed_in": "r²SCAN", "before_relaxation": {"source": "a calculated one from the Alexandria database", "space_group": "C2/c", "cell": {"a": 9.278, "b": 13.567, "c": 6.423, "beta": 122.84}, "sites": [["Ca", "8f", 0.1203, 0.1715, 0.0914], ["Ca", "8f", 0.2065, 0.4384, 0.2747], ["Ir", "4e", 0, 0.0009, 0.25], ["Cu", "4e", 0, 0.6376, 0.25]]}}, "values": {"formation_energy_eV_per_atom": -0.215, "energy_above_hull_meV_per_atom": 39, "cohesive_energy_eV_per_atom": 3.44, "band_gap_eV": 0.0, "states_at_fermi_level_per_eV_per_atom": 0.51, "unenhanced_sommerfeld_coefficient_mJ_per_K2_per_mol_of_atoms": 1.2, "density_g_per_cm3": 4.13, "volume_Å3_per_atom": 27.89, "magnetic_order": "none", "formation_energy_with_spin_orbit_eV_per_atom": -0.2, "band_gap_with_spin_orbit_eV": 0.0, "states_at_fermi_level_with_spin_orbit_per_eV_per_atom": 0.53, "dimensions_of_bonding": 3, "is_polar": false, "nearest_neighbours_Å": {"Ca–Ir": 2.88, "Ca–Cu": 2.99}, "neighbours": {"Ca1": "2 Ir at 2.96 and 2.97 Å, 2 Cu at 3.11 and 3.16 Å and 8 Ca at 3.41 to 3.84 Å", "Ca2": "2 Ir at 2.88 and 2.92 Å, 2 Cu at 2.99 and 3.25 Å and 9 Ca at 3.41 to 3.86 Å", "Ir": "8 Ca at 2.88 to 2.97 Å and 2 Ir at 3.20 Å", "Cu": "8 Ca at 2.99 to 3.25 Å"}, "lowest_mixture_of_other_formulas": [{"formula": "Ca3Ir", "space_group": "Pnma", "share_of_atoms": 0.667, "formation_energy_eV_per_atom": -0.327, "structure_is_from": "Alexandria"}, {"formula": "CaCu", "space_group": "P2_1/m", "share_of_atoms": 0.333, "formation_energy_eV_per_atom": -0.108, "structure_is_from": "the Materials Project"}], "energy_above_that_mixture_meV_per_atom": 39}, "notes_on_the_results": {"notes": ["No lower state came from starting with parallel spins."]}, "run_times": {"relaxation_and_ground_state": ["The learned potential PET-MAD, first guess at the structure, which DFT may not use (12 atoms): 10 s on 4 vCPUs (Intel Xeon).", "Our DFT code, r²SCAN single point, 2 runs (12 atoms): 20 s (105 k-points, light settings) and 49 s (36 k-points, spin-polarised) on 4 vCPUs (AMD EPYC).", "Our DFT code, r²SCAN single point, 3 runs (12 atoms): from 13 s (105 k-points, spin-polarised, light settings) to 17 s (288 k-points) on 16 vCPUs (AMD EPYC), summing to 44 s.", "Our DFT code, r²SCAN relaxation (12 atoms, 120 k-points, 4 steps): 15 s on 16 vCPUs (AMD EPYC).", "Our DFT code, r²SCAN single point with band energies (12 atoms, 150 k-points, bands at 186 k-points): 18 s on 16 vCPUs (AMD EPYC).", "Our DFT code, r²SCAN single point with density of states (12 atoms, 60 k-points, 480-point k-mesh for the density of states): 16 s on 16 vCPUs (AMD EPYC).", "Our DFT code, r²SCAN+SOC single point with density of states (12 atoms, 60 k-points, 480-point k-mesh for the density of states): 55 s on 16 vCPUs (AMD EPYC).", "Together these used 45 vCPU-minutes."]}}